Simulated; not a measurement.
{"formula": "Ba2GeSi3", "space_group": "Fmmm", "property": "relaxed structure and formation energy", "method": {"name": "r²SCAN", "program": "dft", "known_error": "On alloys and other crystals with few anions or none in our tests, it missed measured formation enthalpies by 0.05 eV per atom and volumes by 1.5% on average. Its competing phases and elements may have used any of our builds. Put on one zero, their energies agreed within 0.13 meV per atom in nine of ten, but about one magnetic run in fifty ended in another state."}, "notes": ["A learned potential took the relaxation's first steps, and DFT finished it. No distortion of lower symmetry was looked for, except any that an order of spins or orbitals brings, so the crystal may be unstable against one.", "The hull is built from a list of measured and predicted phases of these elements, in the same method. Most of those were relaxed by a learned potential and then loosely by DFT, which in a few left the potential's cell as it was.", "The states at the Fermi level are averaged over about 0.1 eV.", "A label such as Ba1 counts that element's sites, in the structure's order.", "The formation energy is relative to bcc Ba, diamond Ge and diamond Si.", "Our list of phases has no other structure of this formula, so none was compared."], "structure": {"cell": {"a": 8.762, "b": 10.07, "c": 14.302}, "sites": [["Ba", "8f", 0.25, 0.25, 0.25], ["Ba", "8h", 0, 0.2485, 0], ["Ge", "8i", 0, 0, 0.165], ["Si", "8i", 0, 0, 0.3387], ["Si", "16n", 0.2397, 0, 0.4167]], "relaxed_in": "r²SCAN", "before_relaxation": {"source": "a calculated one from the Alexandria database", "space_group": "Fmmm", "cell": {"a": 8.44, "b": 9.983, "c": 15.213}, "sites": [["Ba", "8f", 0.25, 0.25, 0.25], ["Ba", "8h", 0, 0.2488, 0], ["Ge", "8i", 0, 0, 0.1677], ["Si", "8i", 0, 0, 0.3389], ["Si", "16n", 0.2425, 0, 0.4207]]}}, "values": {"formation_energy_eV_per_atom": -0.419, "energy_above_hull_meV_per_atom": 81, "cohesive_energy_eV_per_atom": 4.08, "band_gap_eV": 0.0, "states_at_fermi_level_per_eV_per_atom": 0.51, "unenhanced_sommerfeld_coefficient_mJ_per_K2_per_mol_of_atoms": 1.2, "density_g_per_cm3": 4.54, "volume_Å3_per_atom": 26.29, "magnetic_order": "none", "dimensions_of_bonding": 3, "is_polar": false, "nearest_neighbours_Å": {"Si–Si": 2.38, "Ge–Si": 2.48, "Ba–Si": 3.43}, "neighbours": {"Ba1": "8 Si (4 at 3.47 and 4 at 3.57 Å), 4 Ge at 3.55 Å and 6 Ba (4 at 4.19 and 2 at 4.38 Å)", "Ba2": "10 Si (2 at 3.43, 4 at 3.50 and 4 at 3.59 Å), 2 Ge at 3.44 Å and 4 Ba at 4.19 Å", "Ge": "3 Si (1 at 2.48 and 2 at 2.56 Å) and 6 Ba (2 at 3.44 and 4 at 3.55 Å)", "Si1": "2 Si at 2.38 Å, 1 Ge at 2.48 Å and 6 Ba (2 at 3.43 and 4 at 3.57 Å)", "Si2": "2 Si at 2.38 Å, 1 Ge at 2.56 Å and 6 Ba (2 at 3.47, 2 at 3.50 and 2 at 3.59 Å)"}, "lowest_mixture_of_other_formulas": [{"formula": "BaSi2", "space_group": "Pnma", "share_of_atoms": 0.75, "formation_energy_eV_per_atom": -0.456, "structure_is_from": "the Materials Project"}, {"formula": "BaGe2", "space_group": "Pnma", "share_of_atoms": 0.25, "formation_energy_eV_per_atom": -0.631, "structure_is_from": "the Materials Project"}], "energy_above_that_mixture_meV_per_atom": 81}, "notes_on_the_results": {"notes": ["No lower state came from starting with parallel or opposed spins."]}, "run_times": {"relaxation_and_ground_state": ["The learned potential PET-MAD, first guess at the structure, which DFT may not use (12 atoms): 17 s on 4 vCPUs (Intel Xeon).", "r²SCAN single point, 2 runs (12 atoms): 9 s (128 k-points, light settings) and 11 s (32 k-points, spin-polarised) on 4 vCPUs (AMD EPYC).", "r²SCAN single point, 9 runs: from 8 s to 15 s (both of those: 12 atoms, 128 k-points, spin-polarised, light settings) on 16 vCPUs (AMD EPYC), summing to 1.7 min.", "r²SCAN relaxation, 2 runs (12 atoms): 14 s (147 k-points, 10 steps) and 18 s (288 k-points, 6 steps) on 16 vCPUs (AMD EPYC).", "r²SCAN single point with band energies (12 atoms, 144 k-points, bands at 137 k-points): 13 s on 16 vCPUs (AMD EPYC).", "Together these used 42 vCPU-minutes."]}}